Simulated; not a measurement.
{"step": "Co(iPr-dad)* → Co* + iPr-dad*", "abbreviations": {"iPr-dad": "1,4-diisopropyl-1,4-diazabutadiene, C8H16N2"}, "face": "CoAl(110)", "about": "Part of a network of reactions for the thermal atomic layer deposition of CoAl on itself. The slab was cut from the crystal at rev-vdW-DF2's lattice (a = 2.839 Å), and is 6.2 Å thick, with its lowest 50% of atoms held and Al and Co outermost. It's the face that NiAl and RhAl have lowest in rev-vdW-DF2, and its surface energy is 5% above that of CoAl's own lowest, (210), at the middle of the film's range of chemical potentials. In rev-vdW-DF2's tests of this slab with Cl, CO and an adatom, a finer k-mesh than the energies' moved an energy of adsorption by up to 0.02 eV (0.8%), a wider cell (where the site was the same) by 0.006 eV (0.3%), and more held layers by 0.04 eV (1.9%), where the percentages are of those energies' mean size. The clean slab has no moment in rev-vdW-DF2, but r²SCAN+rVV10 has a magnetic state that is 41 meV an atom lower, which isn't used.", "method": "Plane-wave PAW DFT in our DFT code. rev-vdW-DF2 made the structures and vibrations, from starts that learned potentials proposed, and r²SCAN+rVV10, optB88-vdW and RPBE are single points on those structures. optB88-vdW is close kin to rev-vdW-DF2, so their agreement shows little, and RPBE has no dispersion, so it binds large fragments too weakly. A star marks what is adsorbed. Each fragment is alone in its cell on a clean face, where a film that grows is crowded and rough. Energies are electronic, with no zero-point energy unless they say so. The slab is Al56Co56, with its lowest 56 atoms held, in a cell of 1.60 nm² by 25 Å, with a dipole correction. Its k-mesh is 2×2 shifted for structures and 2×2 shifted for energies, which are extrapolated from a Gaussian smearing of 0.2 eV. Each energy had a search for lower electronic states. rev-vdW-DF2's also tested for a magnet, and the other methods have spin only where it found one. Wavenumbers are with the slab held still, so by the reduced mass the stretch of a bond to one of its atoms is too low, by up to about half where that atom is much the lighter. Reactants and products are each at their lowest found, and apart, from runs that aren't among those timed here. Atoms count as bonded within 1.22 times the sum of their covalent radii plus 0.1 Å, and hollows of different stacking aren't told apart.", "search": "The learned potential PET-MAD began 32 scans, and refined the lowest, which it also tried at 24 other places. Another learned potential climbed from 32 copies of the lowest tops. DFT tried 2 of the lowest paths, and a lower one may exist. Moves between sites and conformers are taken to be faster than the step. One calculator jumped between all these structures, which is the likely cause of any warning on its trajectory's energy.", "known_errors": ["Against 15 barriers of small molecules on Ru, Rh, Ir and NiAl, derived from measurements (three are those of functionals that match molecular beams, one of them RPBE), the mean absolute error was 0.41 eV (46% of the mean size) in rev-vdW-DF2, 0.50 (55%) in r²SCAN+rVV10, 0.35 (39%) in optB88-vdW and 0.16 (18%) in RPBE. On average rev-vdW-DF2 put the 7 from the gas 0.56 eV (77%) too low, the 5 splittings on the surface 0.29 eV (31%) too low and the 3 recombinations 0.28 eV (22%) too high. In rev-vdW-DF2, 29 differences between them of over 0.2 eV (0.87 on average) were 58% off, and 86% had the right sign. So rev-vdW-DF2 missed our pass mark (0.2 eV and 25%, with differences under 50% off and 85% right in sign). RPBE met it. Trends between faces are barely tested. No measured case had a halogen, a precursor or a large ligand, or was on Mo or a silicide.", "In all 26 whole reactions that were checked against tabulated enthalpies (of metal halides, carbonyls and RuO₄), all four methods put the way from the gaseous precursor to the film too far uphill, by a mean 1.6 to 1.9 eV a molecule (47% to 57% of the mean size). Their spread doesn't show this error, and how it's shared among the steps is unknown.", "A random 162 steps were searched again on PET-MAD alone, about three times as hard and from another seed. In rev-vdW-DF2 its top was over 0.1 eV lower (about 14% of a typical barrier) in 24, and that much higher in 11. Only 10 of the lower ones were converged saddles that lead to the products, and those were at most 0.5 eV lower.", "As a test of the program alone, VASP made r²SCAN+rVV10 single points on the same structures for 1099 steps of smaller fragments without spin. Its barriers differed from our DFT code's by a mean 0.004 eV (0.6% of their mean size), and by at most 0.03."], "outcome": "The top is a saddle that was converged on DFT's forces, with a negative curvature along its mode. DFT relaxations from its two sides gave the structures before and after it. Those could stop at 0.05 eV/Å, so either may be a shelf and no true minimum. It's the highest point of a path of several stages, not all of which DFT followed.", "top_above_the_reactants_eV": {"rev-vdW-DF2": 0.96, "optB88-vdW": 0.84, "RPBE": 0.85}, "reaction_energy_eV": {"rev-vdW-DF2": -0.46, "optB88-vdW": -0.49, "RPBE": -0.55, "signs": "agree"}, "rates": {"about": "By transition-state theory, at kT/h over the highest in free energy of the top and the two sides, with no tunnelling, diffusion or count of equivalent paths. Where two fragments meet, a constant is per site, and is to be multiplied by both coverages. The adsorbate's atoms vibrate harmonically on a rigid slab, with imaginary modes and those under 50 cm⁻¹ raised to that, which understates the entropy of what is loosely bound.", "°C": [200, 300, 400], "forward": {"rev-vdW-DF2_zero_point_change_to_the_top_eV": 0.01, "rev-vdW-DF2_prefactor_over_the_top_at_300_°C_per_s": "1.3e+13", "log10_rate_constant_per_s": {"rev-vdW-DF2": [2.7, 4.5, 5.8], "r²SCAN+rVV10": [0.1, 2.4, 4.0], "optB88-vdW": [4.0, 5.6, 6.8], "RPBE": [3.9, 5.6, 6.7], "range": [3.9, 3.2, 2.8], "range_without_RPBE": [3.9, 3.2, 2.8]}}, "backward": {"rev-vdW-DF2_zero_point_change_to_the_top_eV": -0.04, "rev-vdW-DF2_prefactor_over_the_top_at_300_°C_per_s": "3.3e+12", "log10_rate_constant_per_s": {"rev-vdW-DF2": [-2.2, 0.4, 2.2], "r²SCAN+rVV10": [-1.8, 0.7, 2.5], "optB88-vdW": [-1.3, 1.1, 2.9], "RPBE": [-1.9, 0.6, 2.4], "range": [0.9, 0.7, 0.7], "range_without_RPBE": [0.9, 0.7, 0.7]}}}, "in_rev-vdW-DF2": {"apart": {"Co(iPr-dad)*": "Co to 2 Al and 1 Co; N to 1 Co; C to 1 Co (×2)", "Co*": "Co to 2 Al and 2 Co", "iPr-dad*": "N to 1 Al and 1 Co (×2); C to 1 Co (×2)"}, "along_the_path": {"before": {"eV_against_the_top_on_the_structures_mesh": -0.7, "parting_Co1–N12_Å": 1.93, "bonded": "Co to 2 Al and 1 Co; C to 1 Co; N to 1 Al and 1 Co"}, "top": {"eV_against_the_top_on_the_structures_mesh": 0.0, "parting_Co1–N12_Å": 2.62, "bonded": "Co to 2 Al and 1 Co; N to 1 Al; C to 1 Co; N to 1 Al and 1 Co"}, "after": {"eV_against_the_top_on_the_structures_mesh": -0.72, "parting_Co1–N12_Å": 4.04, "bonded": "Co to 2 Al and 2 Co; N to 1 Al; C to 1 Co; C to 1 Al and 1 Co; N to 1 Al and 1 Co"}}, "at_the_top": {"bonds_to_the_slab_Å": {"Co1–Co(s)": [2.16], "Co1–Al(s)": [2.31, 2.65], "N12–Al(s)": [2.05], "C15–Co(s)": [2.05], "N17–Al(s)": [1.99], "N17–Co(s)": [1.99]}, "own_bonds_Å": {"C2–C6": 1.52, "C6–H7": 1.14, "C6–C8": 1.52, "C6–N12": 1.48, "N12–C13": 1.36, "C13–C15": 1.43, "C15–N17": 1.44, "N17–C18": 1.5, "C18–C20": 1.52, "C18–C24": 1.53}, "bader_charge_e": -1.58, "bader_charges_e": {"Co1": -0.24, "C2": 0.01, "C6": 0.32, "C8": 0.01, "N12": -1.27, "C13": 0.36, "N17": -1.25, "C18": 0.33, "C20": 0.02, "C24": 0.01}, "work_function_eV": {"clean": 5.01, "with_it": 4.06}, "d_band_centre_of_the_bonded_atoms_when_clean_eV": -0.72, "moment_of_the_cell_μB": 3.93, "largest_move_of_a_slab_atom_Å": 0.18, "wavenumbers_cm-1": "125i 66 69 81 87 98 102 131 149 172 205 218 225 236 250 253 260 299 301 338 399 421 432 466 481 526 611 679 791 813 832 874 885 892 894 919 923 938 972 1056 1091 1101 1109 1137 1146 1157 1235 1252 1268 1299 1326 1333 1336 1357 1360 1364 1398 1417 1423 1426 1428 1436 1441 1448 1457 2402 2757 2826 2912 2930 2931 2939 2960 2982 2994 2998 3004 3008 3009 3014 3028", "structure_Å": "Co1 0.00 0.00 1.61; C2 -3.46 -2.49 3.48; H3 -3.15 -3.48 3.84; H4 -4.36 -2.64 2.87; H5 -3.71 -1.87 4.36; C6 -2.31 -1.89 2.68; H7 -2.15 -2.58 1.79; C8 -1.02 -1.91 3.49; H9 -0.80 -2.93 3.84; H10 -0.14 -1.61 2.88; H11 -1.10 -1.24 4.36; N12 -2.51 -0.53 2.12; C13 -3.77 -0.02 2.16; H14 -4.55 -0.61 2.67; C15 -4.25 1.28 1.80; H16 -5.20 1.51 2.31; N17 -3.45 2.44 1.51; C18 -2.99 3.24 2.69; H19 -2.58 4.18 2.25; C20 -1.88 2.55 3.47; H21 -1.03 2.32 2.80; H22 -2.24 1.61 3.92; H23 -1.52 3.21 4.28; C24 -4.16 3.65 3.59; H25 -3.80 4.37 4.34; H26 -4.96 4.12 3.01; H27 -4.58 2.79 4.13; Al(s) -2.16 -0.31 0.11; Al(s) 0.03 1.55 -0.11; Co(s) 0.13 -1.11 -0.23; Co(s) -4.55 0.49 -0.08; Al(s) -4.61 3.13 0.05; Co(s) -2.32 2.15 -0.10"}}, "notes": ["Whatever has over nine atoms other than H is in a wider cell than the rest. Each energy is taken against its own cell's clean slab."], "doubts": ["Some of these results are doubtful; see the notes after them."], "notes_on_the_results": {"doubts": ["Co(iPr-dad)* has a moment, but r²SCAN+rVV10 would make the whole slab a magnet. So that method ran without spin, and its energy includes rev-vdW-DF2's change with spin, of -0.13 eV.", "Co* has a moment, but r²SCAN+rVV10 would make the whole slab a magnet. So that method ran without spin, and its energy includes rev-vdW-DF2's change with spin, of -0.68 eV.", "Co* has a moment in RPBE that differs from rev-vdW-DF2's by over 2 μB, so that energy may include the slab's own magnetism.", "Co* had the program's warning on its electronic state: unconfirmed state.", "The top has a moment, but r²SCAN+rVV10 would make the whole slab a magnet. So that method ran without spin, and its energy includes rev-vdW-DF2's change with spin, of -0.46 eV.", "The top had the program's warning on its electronic state: unconfirmed state."]}, "run_times": ["a search for a fragment's poses with the learned potential PET-MAD (139 atoms): 809 s on 16 vCPUs (AMD EPYC).", "a search for a step's saddles with the learned potential PET-MAD (139 atoms): 2,900 s on 16 vCPUs (AMD EPYC).", "rev-vdW-DF2 search for a saddle and its ends in our DFT code, with the learned potential PET-MAD choosing the steps, 2 runs (139 atoms): 3,098 to 11,113 s each on 16 vCPUs (AMD EPYC, Intel Xeon).", "rev-vdW-DF2 relaxation of a slab in our DFT code (112 atoms): 90 s on 16 vCPUs (AMD EPYC).", "rev-vdW-DF2 single point on a slab in our DFT code, with a search for lower electronic states, 4 runs (112 to 139 atoms): 39 to 1,144 s each on 16 vCPUs (AMD EPYC).", "r²SCAN+rVV10 single point on a slab in our DFT code, with a search for lower electronic states, 2 runs (112 to 139 atoms): 163 to 229 s each on 16 vCPUs (AMD EPYC).", "optB88-vdW single point on a slab in our DFT code, with a search for lower electronic states, 2 runs (112 to 139 atoms): 59 to 1,372 s each on 16 vCPUs (AMD EPYC).", "RPBE single point on a slab in our DFT code, with a search for lower electronic states, 2 runs (112 to 139 atoms): 37 to 1,421 s each on 16 vCPUs (AMD EPYC).", "searches for saddles and their ends with a learned potential, and not DFT (139 atoms): 25 s on one shared H100.", "rev-vdW-DF2 force constants of an adsorbate by finite differences in our DFT code, 5 runs (139 atoms): 1,484 to 5,517 s each on 16 vCPUs (AMD EPYC, Intel Xeon)."]}